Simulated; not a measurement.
{"formula": "TlCu2Br3", "space_group": "Cmcm", "property": "relaxed structure and formation energy", "method": {"name": "r²SCAN+rVV10", "program": "our DFT code"}, "notes": ["A learned potential took the relaxation's first steps, and DFT finished it. No distortion of lower symmetry was looked for, except any that an order of spins or orbitals brings, so the crystal may be unstable against one.", "The values with spin–orbit coupling rest on a further run, with no atom moved. All the others leave it out. In our tests on six compounds, our DFT code and VASP differed by 0.01 eV per atom on average in the coupling's effect on the formation energy.", "The hull is built from a list of measured and predicted phases of these elements, in the same method. Most of those were relaxed by a learned potential and then loosely by DFT, which in a few left the potential's cell as it was.", "In our tests the cohesive energies of 22 transition metals missed by 0.4 eV per atom on average, and a compound carries its elements' errors in proportion.", "Without spin–orbit coupling, which lowers free atoms of Tl, Pb, Bi and Po, the cohesive energy is too high.", "A label such as Br1 counts that element's sites, in the structure's order.", "The formation energy is relative to hcp Tl, fcc Cu and solid Br₂.", "Our list of phases has no other structure of this formula, so none was compared.", "r²SCAN binds monovalent Cu in halides too weakly against divalent Cu and the metal, by 0.3 to 0.5 eV for each Cu atom in our tests against measurement. So it makes the real CuCl, CuBr and CuI unstable, and halides with less Cu too stable.", "r²SCAN+rVV10 puts Cu's and Ag's filled d levels too high, so such a compound's gap is typically 1 to 2 eV too narrow, and can close.", "With spin–orbit coupling a gap in r²SCAN+rVV10 is usually too narrow, so it needn't be nearer the real one than the gap without."], "structure": {"cell": {"a": 9.803, "b": 12.402, "c": 5.135}, "sites": [["Tl", "4c", 0, 0.2015, 0.25], ["Cu", "8e", 0.3248, 0, 0], ["Br", "4c", 0, 0.6126, 0.25], ["Br", "8g", 0.2053, 0.8661, 0.25]], "relaxed_in": "r²SCAN+rVV10", "before_relaxation": {"source": "a calculated one, made by putting other elements into a structure from the Materials Project or the Crystallography Open Database and relaxing it with the learned potential PET-OMat", "space_group": "Cmcm", "cell": {"a": 10.104, "b": 12.951, "c": 5.216}, "sites": [["Tl", "4c", 0, 0.2177, 0.25], ["Cu", "8e", 0.3173, 0, 0], ["Br", "4c", 0, 0.6046, 0.25], ["Br", "8g", 0.21, 0.8669, 0.25]]}}, "values": {"formation_energy_eV_per_atom": -0.531, "energy_above_hull_meV_per_atom": 28, "cohesive_energy_eV_per_atom": 3.04, "band_gap_eV": 2.06, "gap_is_direct": false, "least_direct_gap_eV": 2.18, "density_g_per_cm3": 6.08, "volume_Å3_per_atom": 26.01, "magnetic_order": "none", "formation_energy_with_spin_orbit_eV_per_atom": -0.499, "band_gap_with_spin_orbit_eV": 1.85, "least_direct_gap_with_spin_orbit_eV": 1.97, "dimensions_of_bonding": 3, "is_polar": false, "nearest_neighbours_Å": {"Cu–Br": 2.4, "Tl–Br": 3.37}, "neighbours": {"Tl": "8 Br (4 at 3.37, 2 at 3.45 and 2 at 3.54 Å)", "Cu": "4 Br (2 at 2.40 and 2 at 2.56 Å) and 2 Cu at 2.57 Å [CuBr₄ tetrahedron, angles 96 to 122°]", "Br1": "4 Cu at 2.56 Å and 2 Tl at 3.45 Å", "Br2": "2 Cu at 2.40 Å (65° apart) and 3 Tl (2 at 3.37 and 1 at 3.54 Å)"}, "lowest_mixture_of_other_formulas": [{"formula": "Tl2CuBr3", "space_group": "Pnnm", "share_of_atoms": 0.5, "formation_energy_eV_per_atom": -0.763, "structure_is_by_analogy": true}, {"formula": "Cu3Br4", "space_group": "P-43m", "share_of_atoms": 0.438, "formation_energy_eV_per_atom": -0.405, "structure_is_from": "OQMD"}, {"formula": "Cu", "share_of_atoms": 0.062}], "energy_above_that_mixture_meV_per_atom": 28}, "notes_on_the_results": {"notes": ["Through its 8 Br, Tl shares faces with 2 Tl, edges with 4 Tl and 4 Cu, and corners with 12 Cu. Through its 4 Br, Cu shares edges with 2 Tl and 3 Cu, and corners with 6 Tl and 2 Cu (Cu–Br–Cu 114°).", "No moments survive from a start with parallel spins.", "The band gap is indirect, from a point near k = (0, 0, 0.31) to the zone-boundary point k = (0, 1, 0). The least direct gap lies at the zone-boundary point k = (0, 1, 0). Here k is in the reciprocal axes of the conventional cell."], "on_the_method": {"known_error": "On compounds with a large volume per atom in our tests, it missed measured formation enthalpies by 0.06 eV per atom and volumes by 1.7% on average. Its competing phases and elements may have used any of our builds. Put on one zero, their energies agreed within 0.13 meV per atom in nine of ten, but about one magnetic run in fifty ended in another state."}}, "run_times": {"relaxation_and_ground_state": ["The learned potential PET-MAD, first guess at the structure, which DFT may not use (12 atoms): 15 s on 4 vCPUs (AMD EPYC).", "Our DFT code, r²SCAN+rVV10 single point, 2 runs (12 atoms): 5 s (24 k-points) and 11 s (32 k-points, spin-polarised) on 4 vCPUs (AMD EPYC).", "Our DFT code, r²SCAN+rVV10 relaxation (12 atoms, 32 k-points, 7 steps): 20 s on 4 vCPUs (Intel Xeon).", "Our DFT code, r²SCAN+rVV10 relaxation (12 atoms, 120 k-points, 2 steps): 7 s on 16 vCPUs (Intel Xeon).", "Our DFT code, r²SCAN+rVV10 single point with band energies (12 atoms, 32 k-points, bands at 57 k-points): 6 s on 16 vCPUs (Intel Xeon).", "Our DFT code, r²SCAN+rVV10 single point with band energies (12 atoms, 32 k-points, bands at 10 k-points): 8 s on 4 vCPUs (AMD EPYC).", "Our DFT code, r²SCAN+rVV10+SOC single point with band energies, 2 runs (12 atoms, 24 k-points): 11 s (bands at 12 k-points) and 13 s (with a search for the band edges over many further k-points) on 16 vCPUs (Intel Xeon).", "Together these used 14 vCPU-minutes."]}}